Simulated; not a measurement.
{"material": "amorphous SiO₂/largely crystalline HfO₂ with an oxide layer of 75% Sn and 25% Ti", "family": "dipole layers between amorphous silica and largely crystalline hafnia", "design": {"dopant": "Ti", "codopant": "Sn", "share": 75}, "added_cations_1e14_per_cm2": {"Sn": 5.44, "Ti": 1.81}, "method": "Learned potentials made this structure. NEP89 quenched the two films, and PET-MAD relaxed them, and then, with every mass set to 25 u, melted the middle of the stack at 5000 K, held it at 3200 K for 4.5 ps, cooled it to 1400 K in 9 ps and then to 100 K, and relaxed it. r²SCAN at 500 eV (PAW, Γ point, dipole correction) then relaxed it for up to 12 steps, towards 0.12 eV/Å. Atoms tagged 0 stayed where the potentials put them, and those tagged 2 moved as one body. The undoped stacks' and crystalline oxides' values were calculated beforehand in the DFT code, with the same PAW files. A threshold shift is the vacuum step of a blank, which is the same stack with a layer of HfO₂, less this stack's.", "check_against_measurements": "This method missed its check: for six elements, differences between mean shifts were 0.32 V off, where 0.25 was allowed and predicting no change gives 0.44. That supports a large change's direction, and not its size. The other quantities are unchecked. No measured shift was compared for Sn. Measured with Ti alone, in other stacks: about +0.25 V for 1 nm of its oxide (Maeng et al., Applied Physics Letters 96, 082905, 2010).", "limits": "There is no silicon channel, gate metal or fixed charge, and the layer was put at the interface by hand. The potentials have no explicit long-range electrostatics. PET-MAD's energies favour large dipoles more than r²SCAN's do, so it probably exaggerates differences between layers. The slab's free faces can set its gap. The melt's height is fixed by an assumed volume for each oxide, which the added thickness mostly repeats.", "note": "This is one small glass. Its step scatters from glass to glass by 0.6 to 1.2 V, depending on the layer, so only the mean of many is a prediction. A state's shares are as the DFT code divides it among the atoms, and another division would give other shares.", "zero_of_the_shifts": "The blank only adds HfO₂ to HfO₂, which should shift nothing, yet its vacuum step lies 0.26 ± 0.05 V from that of the stack with no layer, for an unknown cause. So the zero of these shifts is unsure by about that much, and those from the blank were mostly more negative than the measured ones. This layer's mean shift is negative from the blank and positive from the stack with no layer, so the calculation doesn't show which way it moves a threshold.", "threshold_shift_of_all_cells_V": {"mean": -0.177, "standard_error": 0.064, "cells": 120, "mean_from_the_stack_with_no_layer": 0.059}, "left_out_of_the_mean_because": "the gap was under 0.2 eV", "r2SCAN": {"vacuum_step_hafnia_less_silica_eV": -1.343, "slab_gap_eV": 0.007, "highest_filled_state_shares": {"O": 0.95, "Si": 0.0, "Hf": 0.03, "Sn": 0.01, "Ti": 0.0}, "lowest_empty_state_shares": {"O": 0.95, "Si": 0.02, "Hf": 0.02, "Sn": 0.02, "Ti": 0.0}, "threshold_shift_V": 0.113, "largest_force_left_eV_per_angstrom": 0.115, "dopants": {"Sn": {"effective_coordination_number": 4.84, "oxygen_bond_angstrom": 2.064, "share_of_its_oxygens_on_Si": 0.18, "share_of_its_oxygens_on_Hf": 0.77}, "Ti": {"effective_coordination_number": 4.38, "oxygen_bond_angstrom": 1.87, "share_of_its_oxygens_on_Si": 0.4, "share_of_its_oxygens_on_Hf": 0.6}}, "Si_O_Si_bridges": 44, "oxygens_on_one_Si": 9, "O_O_bonds": 0}, "structure_from_the_learned_potentials": {"cell_angstrom": [10.5, 10.5, 29.0], "elements": "O Si O O Si Si O O O O O Si O Si O Si O O Si O O O O Si Si O Si O Si O Si O O O Si Si O O Si O O O Si O Si O Si Si Si O O O Si Si O O O Si O O O O O O O Si O O O O O O O O O Hf Hf O O O O O O O O Hf O O O O O O O Hf O O O O O O Hf Hf O O O O Hf O Hf Hf O O O Hf Hf O O O O Hf O O O Hf O Hf O O O Hf Hf Hf O Hf O Hf O Hf Hf Hf Hf O O Hf O O Sn Ti O Sn Sn Sn O O O Sn O O O O Sn Ti O O O O O O", "tags": "100000110010011000101101101111001010101110010001001100001110001000001010212211122222122112221212211112211111122111121221112122222222221111221111111111111111111111111111", "positions_angstrom": [[8.259, 9.478, 9.491], [5.124, 1.172, 6.142], [5.323, 3.706, 8.48], [8.865, 1.651, 5.845], [7.66, 2.62, 6.364], [10.136, 1.412, 6.815], [10.078, 1.04, 10.131], [3.791, 0.422, 10.417], [8.237, 4.099, 6.111], [4.528, 6.225, 8.486], [0.442, 7.436, 12.673], [8.641, 9.618, 7.972], [7.549, 8.554, 5.12], [3.733, 1.163, 11.87], [2.589, 1.37, 15.987], [0.167, 6.698, 8.506], [8.772, 8.165, 7.27], [3.753, 8.69, 8.947], [2.88, 10.026, 9.378], [9.89, 0.076, 7.693], [9.687, 3.639, 10.298], [5.265, 1.332, 12.41], [0.75, 8.021, 7.71], [9.739, 7.38, 11.489], [1.268, 7.716, 13.988], [2.434, 0.303, 8.006], [7.338, 8.706, 10.583], [8.081, 7.473, 11.274], [2.334, 3.609, 10.735], [3.354, 4.521, 9.909], [5.025, 7.752, 8.53], [9.002, 6.321, 5.302], [6.336, 2.074, 10.239], [10.246, 2.674, 7.844], [0.225, 10.362, 11.08], [6.013, 2.256, 8.677], [9.813, 9.125, 11.445], [3.163, 4.462, 7.083], [10.454, 2.477, 9.48], [1.31, 4.516, 11.568], [6.847, 9.716, 11.7], [3.552, 1.296, 5.762], [1.809, 5.321, 6.78], [2.974, 0.473, 13.095], [9.44, 5.14, 6.33], [1.423, 5.681, 8.333], [2.34, 0.419, 6.396], [10.174, 4.373, 11.698], [8.935, 7.883, 5.661], [7.305, 10.165, 7.247], [0.792, 6.769, 15.226], [9.884, 3.463, 12.975], [4.047, 4.688, 8.475], [1.264, 8.144, 6.161], [5.156, 1.198, 7.78], [0.493, 4.634, 6.06], [6.112, 8.017, 9.697], [6.461, 2.306, 11.833], [1.558, 9.778, 10.288], [9.471, 5.82, 7.807], [0.996, 1.225, 5.99], [10.416, 8.448, 5.257], [9.457, 5.749, 11.912], [2.024, 6.709, 5.914], [6.22, 2.295, 5.652], [6.49, 9.203, 6.199], [7.465, 2.416, 7.968], [5.609, 8.139, 7.055], [10.424, 7.102, 10.0], [2.268, 9.375, 5.873], [1.559, 2.652, 9.691], [5.518, 10.246, 5.464], [4.374, 4.805, 23.83], [6.516, 7.995, 17.82], [6.859, 10.054, 22.062], [8.334, 3.054, 23.449], [9.918, 6.545, 19.538], [4.508, 9.958, 18.398], [0.047, 4.774, 20.189], [1.609, 3.051, 22.063], [4.376, 8.303, 23.826], [6.856, 3.055, 22.066], [9.581, 3.063, 21.862], [4.377, 1.304, 23.827], [2.848, 7.441, 13.668], [5.744, 4.805, 22.357], [4.334, 10.056, 21.87], [1.078, 6.57, 18.121], [4.841, 9.042, 13.135], [1.609, 6.551, 22.066], [1.934, 1.299, 23.877], [9.629, 1.306, 23.815], [6.287, 4.933, 17.653], [0.495, 4.802, 22.348], [10.102, 4.011, 16.342], [7.188, 8.305, 23.878], [1.933, 4.799, 23.878], [8.191, 3.242, 18.51], [9.199, 6.168, 17.308], [6.087, 1.343, 20.104], [1.106, 2.563, 16.662], [0.498, 8.3, 22.346], [4.33, 6.556, 21.871], [5.775, 4.652, 20.185], [5.86, 8.351, 20.261], [1.706, 9.393, 18.264], [4.47, 0.791, 16.637], [6.592, 0.728, 17.466], [6.463, 10.28, 13.605], [0.499, 1.3, 22.345], [7.189, 1.303, 23.876], [3.814, 9.338, 16.086], [4.846, 4.295, 15.286], [0.053, 10.038, 19.183], [6.127, 3.08, 19.056], [1.934, 8.302, 23.877], [5.337, 6.448, 13.472], [6.858, 6.554, 22.067], [1.611, 10.052, 22.06], [4.156, 4.907, 16.969], [7.51, 5.878, 15.287], [3.887, 6.818, 16.248], [9.627, 4.806, 23.822], [10.003, 2.938, 19.596], [9.629, 8.303, 23.818], [8.335, 6.552, 23.45], [4.329, 3.06, 21.872], [9.581, 6.555, 21.861], [7.187, 4.804, 23.88], [3.079, 3.05, 23.456], [8.335, 10.053, 23.447], [5.746, 1.304, 22.355], [9.584, 10.055, 21.861], [3.081, 10.05, 23.453], [0.123, 8.302, 20.176], [7.752, 7.632, 16.372], [2.168, 4.428, 16.538], [6.051, 6.552, 19.373], [3.081, 6.55, 23.456], [5.747, 8.305, 22.355], [6.393, 10.016, 19.267], [10.108, 1.16, 17.588], [8.011, 6.443, 19.548], [3.356, 8.361, 17.835], [3.212, 2.681, 11.714], [1.111, 3.019, 18.556], [8.137, 4.477, 16.742], [1.459, 0.468, 14.086], [7.671, 1.548, 12.61], [4.583, 7.953, 14.789], [8.458, 0.274, 16.868], [8.972, 2.161, 14.033], [6.351, 3.836, 12.325], [6.607, 8.644, 15.016], [9.151, 8.951, 16.562], [4.171, 7.375, 11.913], [4.116, 6.55, 18.617], [0.29, 1.199, 20.239], [0.488, 0.633, 12.519], [5.395, 0.795, 14.973], [6.293, 4.782, 14.074], [0.653, 5.699, 16.653], [0.222, 1.7, 14.934], [1.133, 9.273, 14.511], [8.194, 0.492, 14.868], [4.621, 2.804, 17.771], [7.633, 3.331, 15.077], [8.46, 10.06, 18.924]]}, "structure_after_r2SCAN": {"cell_angstrom": [10.5, 10.5, 29.0], "elements": "O Si O O Si Si O O O O O Si O Si O Si O O Si O O O O Si Si O Si O Si O Si O O O Si Si O O Si O O O Si O Si O Si Si Si O O O Si Si O O O Si O O O O O O O Si O O O O O O O O O Hf Hf O O O O O O O O Hf O O O O O O O Hf O O O O O O Hf Hf O O O O Hf O Hf Hf O O O Hf Hf O O O O Hf O O O Hf O Hf O O O Hf Hf Hf O Hf O Hf O Hf Hf Hf Hf O O Hf O O Sn Ti O Sn Sn Sn O O O Sn O O O O Sn Ti O O O O O O", "tags": "100000110010011000101101101111001010101110010001001100001110001000001010212211122222122112221212211112211111122111121221112122222222221111221111111111111111111111111111", "positions_angstrom": [[8.319, 9.414, 9.506], [5.124, 1.172, 6.142], [5.323, 3.706, 8.48], [8.865, 1.651, 5.845], [7.66, 2.62, 6.364], [10.136, 1.412, 6.815], [10.075, 0.986, 10.127], [3.82, 0.436, 10.353], [8.237, 4.099, 6.111], [4.528, 6.225, 8.486], [0.361, 7.312, 12.71], [8.641, 9.618, 7.972], [7.549, 8.554, 5.12], [3.766, 1.101, 11.832], [2.536, 0.848, 15.777], [0.167, 6.698, 8.506], [8.772, 8.165, 7.27], [3.753, 8.69, 8.947], [2.887, 10.026, 9.363], [9.89, 0.076, 7.693], [9.676, 3.556, 10.324], [5.286, 1.222, 12.416], [0.75, 8.021, 7.71], [9.734, 7.286, 11.478], [1.341, 7.453, 13.963], [2.434, 0.303, 8.006], [7.335, 8.637, 10.534], [8.088, 7.436, 11.303], [2.342, 3.546, 10.75], [3.34, 4.474, 9.909], [5.025, 7.752, 8.53], [9.002, 6.321, 5.302], [6.35, 1.918, 10.202], [10.246, 2.674, 7.844], [0.239, 10.329, 11.08], [6.013, 2.256, 8.677], [9.852, 9.046, 11.474], [3.163, 4.462, 7.083], [10.457, 2.428, 9.47], [1.298, 4.426, 11.606], [6.765, 9.64, 11.604], [3.552, 1.296, 5.762], [1.809, 5.321, 6.78], [2.969, 0.263, 12.943], [9.44, 5.14, 6.33], [1.423, 5.681, 8.333], [2.34, 0.419, 6.396], [10.164, 4.252, 11.728], [8.935, 7.883, 5.661], [7.305, 10.165, 7.247], [0.88, 6.479, 15.179], [9.836, 3.367, 13.017], [4.047, 4.688, 8.475], [1.264, 8.144, 6.161], [5.156, 1.198, 7.78], [0.493, 4.634, 6.06], [6.153, 7.927, 9.659], [6.541, 2.079, 11.787], [1.578, 9.766, 10.303], [9.471, 5.82, 7.807], [0.996, 1.225, 5.99], [10.416, 8.448, 5.257], [9.433, 5.651, 11.907], [2.024, 6.709, 5.914], [6.22, 2.295, 5.652], [6.49, 9.203, 6.199], [7.465, 2.416, 7.968], [5.609, 8.139, 7.055], [10.427, 7.055, 10.014], [2.268, 9.375, 5.873], [1.556, 2.591, 9.713], [5.518, 10.246, 5.464], [4.159, 3.979, 23.587], [6.65, 7.415, 17.71], [6.643, 9.228, 21.82], [8.118, 2.229, 23.206], [9.845, 5.739, 19.338], [4.458, 9.278, 18.242], [-0.068, 3.96, 19.976], [1.394, 2.225, 21.821], [4.161, 7.477, 23.584], [6.64, 2.23, 21.824], [9.366, 2.237, 21.619], [4.162, 0.478, 23.584], [2.874, 7.117, 13.534], [5.528, 3.979, 22.114], [4.119, 9.23, 21.627], [1.124, 5.86, 18.06], [4.923, 8.684, 13.066], [1.394, 5.725, 21.823], [1.719, 0.473, 23.634], [9.413, 0.48, 23.573], [6.202, 4.295, 17.485], [0.28, 3.976, 22.106], [10.11, 3.569, 16.501], [6.973, 7.48, 23.635], [1.718, 3.973, 23.636], [8.078, 2.544, 18.292], [9.248, 5.796, 17.156], [5.824, 0.614, 19.953], [1.168, 2.134, 16.604], [0.283, 7.474, 22.104], [4.115, 5.731, 21.628], [5.627, 3.857, 19.975], [5.762, 7.554, 20.061], [1.639, 8.67, 18.002], [4.394, 0.24, 16.532], [6.41, 0.317, 17.406], [6.482, 9.996, 13.572], [0.284, 0.475, 22.103], [6.974, 0.478, 23.634], [3.768, 8.813, 15.932], [4.853, 3.791, 15.056], [-0.11, 9.229, 18.749], [6.026, 2.281, 18.81], [1.719, 7.476, 23.634], [5.396, 6.082, 13.364], [6.642, 5.728, 21.824], [1.396, 9.226, 21.818], [4.155, 4.34, 16.76], [7.489, 5.508, 15.293], [3.964, 6.298, 16.06], [9.412, 3.981, 23.58], [9.995, 2.081, 19.303], [9.414, 7.477, 23.575], [8.119, 5.727, 23.208], [4.114, 2.234, 21.629], [9.366, 5.729, 21.619], [6.972, 3.978, 23.637], [2.864, 2.224, 23.213], [8.12, 9.227, 23.204], [5.531, 0.478, 22.113], [9.369, 9.229, 21.619], [2.866, 9.224, 23.21], [-0.132, 7.589, 19.898], [7.892, 7.286, 16.265], [2.151, 3.938, 16.341], [6.014, 5.738, 19.198], [2.866, 5.724, 23.213], [5.532, 7.479, 22.112], [6.285, 9.29, 19.167], [10.018, 0.791, 17.465], [7.948, 5.41, 19.26], [3.334, 7.715, 17.635], [3.22, 2.619, 11.743], [1.261, 2.257, 18.517], [8.113, 4.033, 16.734], [1.567, 0.219, 14.088], [7.735, 1.27, 12.54], [4.687, 7.523, 14.677], [8.306, -0.014, 16.824], [9.072, 1.825, 13.911], [6.553, 3.624, 12.231], [6.708, 8.321, 14.963], [9.274, 8.675, 16.75], [4.225, 7.07, 11.82], [4.109, 5.865, 18.391], [0.133, 0.315, 19.99], [0.408, 0.553, 12.551], [5.328, 0.389, 14.894], [6.363, 4.424, 14.013], [0.675, 5.233, 16.508], [0.248, 1.404, 14.881], [1.221, 9.011, 14.455], [8.199, 0.154, 14.81], [4.46, 2.216, 17.558], [7.72, 2.959, 15.011], [8.252, 9.68, 18.829]]}, "run_times": ["melt and quench of 2 cells with the learned potential PET-MAD, 64 runs (168 atoms): 2,033 to 5,583 s each on 4 vCPUs (AMD EPYC, Intel Xeon).", "r²SCAN relaxation, 127 runs (168 atoms): 109 to 1,089 s each on 16 vCPUs (AMD EPYC, Intel Xeon).", "HSE06 single point, 3 runs (168 atoms): 490 to 1,494 s each on 16 vCPUs (AMD EPYC, Intel Xeon)."]}